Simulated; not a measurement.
{"material": "amorphous Ta₀.₈Nd₀.₂O₂.₃ on 4H-SiC", "family": "amorphous insulators on GaN and silicon carbide", "design": {"channel": "4H-SiC", "host": "Ta", "guest": "Nd", "share": 0.2, "nitrogen": 0}, "what": "one periodic stack of amorphous Ta₀.₈Nd₀.₂O₂.₃ and 4H-SiC(0001), with two interfaces", "formula": "Nd6Ta24C120H24O81Si120", "method": "Quenched from the melt with the learned potential PET-MAD, and partly relaxed in r²SCAN (our DFT code) with the channel's inner planes held. The barriers use this stack's line-up, HSE06 edges for the channel, and dielectric-dependent PBE0 edges for the vibrating glass. The channel is two mirrored halves, whose backs are capped with hydrogen and face each other across a gap.", "check_against_measurements": {"summary": "Barriers for holes were compared with 18 photoemission values from three groups, mostly of simple oxides on GaN. A change of insulator within one group's values was 0.63 eV off, against 1.03 eV for predicting no change, but among the metal oxides alone it was hardly better than predicting no change. Barriers for electrons failed the same check (1.6 eV off, no better than no change), and oxynitrides, the interface's own dipole and the other properties are unchecked.", "properties": {"barrier for holes": {"bar": "missed, with an error in a change of 0.63 eV, where 0.5 was allowed and predicting no change gives 1.03", "least_change_taken_as_resolved": "0.65 eV"}}, "failed": {"barrier for electrons": "an error in a change of 1.63 eV, against a bar of 0.50 and 1.60 for predicting no change"}}, "known_limit": "Against 12 measured cases on GaN and SiC, ten of this method's conduction edges were within about 0.8 eV, as often high as low. MgO's was about 3 eV too low, and that of an oxide of Al and Ti 1.5 eV too high. So a change in the barrier for electrons between insulators was no better than predicting none. Where our DFT code holds a lanthanide's 4f shell in the core, it uses pslibrary's PAW files with an added f projector. That projector was set by agreement with VASP, so a repeat in VASP isn't wholly independent.", "caveats": ["The learned potential treated Nd as La. DFT has Nd with its 4f shell in the core, so the edges leave out any 4f levels.", "By our own rule, a cell is partly crystallised if its cations' strongest Bragg peak is over half a perfect crystal's. Glassy ones have 0.15 to 0.4 of it, and some lie between.", "The hybrid's gaps of these glasses can miss those of real films by about 2 eV either way. Silica's is 9.9 eV against a measured 8.9 (Afanas'ev and Stesmans, 2000), and MgO's barriers on GaN are 2.3 eV for holes and 0.1 for electrons, against a measured 1.2 and 2.8 (Supardan and colleagues, 2019)."], "quench_ps": 13.8, "partly_crystallised": false, "strongest_bragg_peak_of_the_cations": 0.238, "barriers_ev": {"electrons": 0.321, "holes": 2.176}, "r2scan_gap_at_one_k_point_ev": 2.466, "largest_force_left_ev_angstrom": 0.045, "structure_from_learned_potential": {"lattice_angstrom": [[9.228, 5.328, 0.0], [-9.228, 5.328, 0.0], [0.0, 0.0, 45.565]], "sites_fractional": [["Si", 0.9993, 0.5032, 0.6012], ["Si", 0.1663, 0.8349, 0.6017], ["Si", 0.9964, 0.0018, 0.6029], ["Si", 0.1656, 0.3354, 0.6009], ["Si", 0.3326, 0.6692, 0.6012], ["Si", 0.3321, 0.1677, 0.6041], ["Si", 0.4985, 0.5023, 0.6016], ["Si", 0.6667, 0.8358, 0.6014], ["Si", 0.5011, 0.006, 0.6011], ["Si", 0.6661, 0.3369, 0.6006], ["Si", 0.8325, 0.6661, 0.6015], ["Si", 0.8307, 0.1672, 0.6011], ["C", 0.1661, 0.6683, 0.5876], ["C", 0.3326, 0.0025, 0.5881], ["C", 0.1652, 0.1671, 0.589], ["C", 0.3316, 0.5019, 0.5876], ["C", 0.4999, 0.8362, 0.5883], ["C", 0.4975, 0.3338, 0.5882], ["C", 0.6667, 0.6689, 0.5881], ["C", 0.8326, 0.002, 0.5875], ["C", 0.6674, 0.1706, 0.5869], ["C", 0.833, 0.5015, 0.587], ["C", 0.9986, 0.8358, 0.5886], ["C", 0.9985, 0.3349, 0.5881], ["Si", 0.1665, 0.667, 0.5462], ["Si", 0.3332, 0.0008, 0.5466], ["Si", 0.1665, 0.1663, 0.5468], ["Si", 0.3329, 0.5002, 0.5462], ["Si", 0.4999, 0.8338, 0.5464], ["Si", 0.4991, 0.3329, 0.5466], ["Si", 0.6669, 0.6671, 0.5465], ["Si", 0.8334, 0.0002, 0.5462], ["Si", 0.6668, 0.1674, 0.5459], ["Si", 0.8332, 0.5002, 0.5459], ["Si", 0.9996, 0.834, 0.5467], ["Si", 0.9996, 0.3335, 0.5463], ["C", 0.1667, 0.5, 0.5325], ["C", 0.3333, 0.8333, 0.5325], ["C", 0.1667, 1.0, 0.5325], ["C", 0.3333, 0.3333, 0.5325], ["C", 0.5, 0.6667, 0.5325], ["C", 0.5, 0.1667, 0.5325], ["C", 0.6667, 0.5, 0.5325], ["C", 0.8333, 0.8333, 0.5325], ["C", 0.6667, 1.0, 0.5325], ["C", 0.8333, 0.3333, 0.5325], ["C", 0.0, 0.6667, 0.5325], ["C", 0.0, 0.1667, 0.5325], ["Si", 0.1667, 0.5, 0.4909], ["Si", 0.3333, 0.8333, 0.4909], ["Si", 0.1667, 1.0, 0.4909], ["Si", 0.3333, 0.3333, 0.4909], ["Si", 0.5, 0.6667, 0.4909], ["Si", 0.5, 0.1667, 0.4909], ["Si", 0.6667, 0.5, 0.4909], ["Si", 0.8333, 0.8333, 0.4909], ["Si", 0.6667, 1.0, 0.4909], ["Si", 0.8333, 0.3333, 0.4909], ["Si", 0.0, 0.6667, 0.4909], ["Si", 0.0, 0.1667, 0.4909], ["C", 0.1667, 0.6667, 0.4771], ["C", 0.3333, 0.0, 0.4771], ["C", 0.1667, 0.1667, 0.4771], ["C", 0.3333, 0.5, 0.4771], ["C", 0.5, 0.8333, 0.4771], ["C", 0.5, 0.3333, 0.4771], ["C", 0.6667, 0.6667, 0.4771], ["C", 0.8333, 0.0, 0.4771], ["C", 0.6667, 0.1667, 0.4771], ["C", 0.8333, 0.5, 0.4771], ["C", 0.0, 0.8333, 0.4771], ["C", 0.0, 0.3333, 0.4771], ["Si", 0.1667, 0.6667, 0.4356], ["Si", 0.3333, 0.0, 0.4356], ["Si", 0.1667, 0.1667, 0.4356], ["Si", 0.3333, 0.5, 0.4356], ["Si", 0.5, 0.8333, 0.4356], ["Si", 0.5, 0.3333, 0.4356], ["Si", 0.6667, 0.6667, 0.4356], ["Si", 0.8333, 0.0, 0.4356], ["Si", 0.6667, 0.1667, 0.4356], ["Si", 0.8333, 0.5, 0.4356], ["Si", 0.0, 0.8333, 0.4356], ["Si", 0.0, 0.3333, 0.4356], ["C", 1.0, 0.5, 0.422], ["C", 0.1667, 0.8333, 0.422], ["C", 0.0, 0.0, 0.422], ["C", 0.1667, 0.3333, 0.422], ["C", 0.3333, 0.6667, 0.422], ["C", 0.3333, 0.1667, 0.422], ["C", 0.5, 0.5, 0.422], ["C", 0.6667, 0.8333, 0.422], ["C", 0.5, 1.0, 0.422], ["C", 0.6667, 0.3333, 0.422], ["C", 0.8333, 0.6667, 0.422], ["C", 0.8333, 0.1667, 0.422], ["Si", 1.0, 0.5, 0.3804], ["Si", 0.1667, 0.8333, 0.3804], ["Si", 0.0, 0.0, 0.3804], ["Si", 0.1667, 0.3333, 0.3804], ["Si", 0.3333, 0.6667, 0.3804], ["Si", 0.3333, 0.1667, 0.3804], ["Si", 0.5, 0.5, 0.3804], ["Si", 0.6667, 0.8333, 0.3804], ["Si", 0.5, 1.0, 0.3804], ["Si", 0.6667, 0.3333, 0.3804], ["Si", 0.8333, 0.6667, 0.3804], ["Si", 0.8333, 0.1667, 0.3804], ["C", 0.1667, 0.6667, 0.3666], ["C", 0.3333, 0.0, 0.3666], ["C", 0.1667, 0.1667, 0.3666], ["C", 0.3333, 0.5, 0.3666], ["C", 0.5, 0.8333, 0.3666], ["C", 0.5, 0.3333, 0.3666], ["C", 0.6667, 0.6667, 0.3666], ["C", 0.8333, 0.0, 0.3666], ["C", 0.6667, 0.1667, 0.3666], ["C", 0.8333, 0.5, 0.3666], ["C", 0.0, 0.8333, 0.3666], ["C", 0.0, 0.3333, 0.3666], ["H", 0.1667, 0.6667, 0.3431], ["H", 0.3333, 0.0, 0.3431], ["H", 0.1667, 0.1667, 0.3431], ["H", 0.3333, 0.5, 0.3431], ["H", 0.5, 0.8333, 0.3431], ["H", 0.5, 0.3333, 0.3431], ["H", 0.6667, 0.6667, 0.3431], ["H", 0.8333, 0.0, 0.3431], ["H", 0.6667, 0.1667, 0.3431], ["H", 0.8333, 0.5, 0.3431], ["H", 0.0, 0.8333, 0.3431], ["H", 0.0, 0.3333, 0.3431], ["Si", 0.9985, 0.499, 0.0017], ["Si", 0.1687, 0.8327, 0.0001], ["Si", 0.0087, 0.0042, 0.9985], ["Si", 0.1659, 0.3319, 0.0005], ["Si", 0.3334, 0.6676, 0.9992], ["Si", 0.3348, 0.1675, 0.0005], ["Si", 0.5013, 0.5005, 0.9991], ["Si", 0.6689, 0.8366, 0.0002], ["Si", 0.5013, 0.9988, 0.9998], ["Si", 0.6676, 0.335, 0.0011], ["Si", 0.8305, 0.6651, 1.0], ["Si", 0.8339, 0.1682, 0.0005], ["C", 0.1669, 0.6658, 0.0138], ["C", 0.3353, 0.9998, 0.0138], ["C", 0.1691, 0.1676, 0.0146], ["C", 0.3349, 0.5013, 0.0129], ["C", 0.5007, 0.833, 0.0139], ["C", 0.501, 0.335, 0.0138], ["C", 0.6663, 0.6684, 0.0134], ["C", 0.8383, 0.0026, 0.0127], ["C", 0.6666, 0.1663, 0.0139], ["C", 0.8334, 0.5017, 0.0148], ["C", 0.0002, 0.8327, 0.0125], ["C", 0.999, 0.3326, 0.0145], ["Si", 0.1669, 0.6666, 0.0553], ["Si", 0.3338, 1.0, 0.0552], ["Si", 0.1669, 0.1666, 0.0554], ["Si", 0.334, 0.5005, 0.0548], ["Si", 0.4999, 0.833, 0.0552], ["Si", 0.4999, 0.3337, 0.0552], ["Si", 0.6663, 0.6669, 0.0551], ["Si", 0.8347, 0.0008, 0.0548], ["Si", 0.6664, 0.1664, 0.0553], ["Si", 0.8334, 0.5006, 0.0557], ["Si", 0.0, 0.8333, 0.0547], ["Si", 0.9996, 0.3328, 0.0556], ["C", 0.1667, 0.5, 0.069], ["C", 0.3333, 0.8333, 0.069], ["C", 0.1667, 1.0, 0.069], ["C", 0.3333, 0.3333, 0.069], ["C", 0.5, 0.6667, 0.069], ["C", 0.5, 0.1667, 0.069], ["C", 0.6667, 0.5, 0.069], ["C", 0.8333, 0.8333, 0.069], ["C", 0.6667, 1.0, 0.069], ["C", 0.8333, 0.3333, 0.069], ["C", 0.0, 0.6667, 0.069], ["C", 0.0, 0.1667, 0.069], ["Si", 0.1667, 0.5, 0.1105], ["Si", 0.3333, 0.8333, 0.1105], ["Si", 0.1667, 1.0, 0.1105], ["Si", 0.3333, 0.3333, 0.1105], ["Si", 0.5, 0.6667, 0.1105], ["Si", 0.5, 0.1667, 0.1105], ["Si", 0.6667, 0.5, 0.1105], ["Si", 0.8333, 0.8333, 0.1105], ["Si", 0.6667, 1.0, 0.1105], ["Si", 0.8333, 0.3333, 0.1105], ["Si", 0.0, 0.6667, 0.1105], ["Si", 0.0, 0.1667, 0.1105], ["C", 0.1667, 0.6667, 0.1244], ["C", 0.3333, 0.0, 0.1244], ["C", 0.1667, 0.1667, 0.1244], ["C", 0.3333, 0.5, 0.1244], ["C", 0.5, 0.8333, 0.1244], ["C", 0.5, 0.3333, 0.1244], ["C", 0.6667, 0.6667, 0.1244], ["C", 0.8333, 0.0, 0.1244], ["C", 0.6667, 0.1667, 0.1244], ["C", 0.8333, 0.5, 0.1244], ["C", 0.0, 0.8333, 0.1244], ["C", 0.0, 0.3333, 0.1244], ["Si", 0.1667, 0.6667, 0.1658], ["Si", 0.3333, 0.0, 0.1658], ["Si", 0.1667, 0.1667, 0.1658], ["Si", 0.3333, 0.5, 0.1658], ["Si", 0.5, 0.8333, 0.1658], ["Si", 0.5, 0.3333, 0.1658], ["Si", 0.6667, 0.6667, 0.1658], ["Si", 0.8333, 0.0, 0.1658], ["Si", 0.6667, 0.1667, 0.1658], ["Si", 0.8333, 0.5, 0.1658], ["Si", 0.0, 0.8333, 0.1658], ["Si", 0.0, 0.3333, 0.1658], ["C", 1.0, 0.5, 0.1795], ["C", 0.1667, 0.8333, 0.1795], ["C", 0.0, 0.0, 0.1795], ["C", 0.1667, 0.3333, 0.1795], ["C", 0.3333, 0.6667, 0.1795], ["C", 0.3333, 0.1667, 0.1795], ["C", 0.5, 0.5, 0.1795], ["C", 0.6667, 0.8333, 0.1795], ["C", 0.5, 1.0, 0.1795], ["C", 0.6667, 0.3333, 0.1795], ["C", 0.8333, 0.6667, 0.1795], ["C", 0.8333, 0.1667, 0.1795], ["Si", 1.0, 0.5, 0.221], ["Si", 0.1667, 0.8333, 0.221], ["Si", 0.0, 0.0, 0.221], ["Si", 0.1667, 0.3333, 0.221], ["Si", 0.3333, 0.6667, 0.221], ["Si", 0.3333, 0.1667, 0.221], ["Si", 0.5, 0.5, 0.221], ["Si", 0.6667, 0.8333, 0.221], ["Si", 0.5, 1.0, 0.221], ["Si", 0.6667, 0.3333, 0.221], ["Si", 0.8333, 0.6667, 0.221], ["Si", 0.8333, 0.1667, 0.221], ["C", 0.1667, 0.6667, 0.2349], ["C", 0.3333, 0.0, 0.2349], ["C", 0.1667, 0.1667, 0.2349], ["C", 0.3333, 0.5, 0.2349], ["C", 0.5, 0.8333, 0.2349], ["C", 0.5, 0.3333, 0.2349], ["C", 0.6667, 0.6667, 0.2349], ["C", 0.8333, 0.0, 0.2349], ["C", 0.6667, 0.1667, 0.2349], ["C", 0.8333, 0.5, 0.2349], ["C", 0.0, 0.8333, 0.2349], ["C", 0.0, 0.3333, 0.2349], ["H", 0.1667, 0.6667, 0.2584], ["H", 0.3333, 0.0, 0.2584], ["H", 0.1667, 0.1667, 0.2584], ["H", 0.3333, 0.5, 0.2584], ["H", 0.5, 0.8333, 0.2584], ["H", 0.5, 0.3333, 0.2584], ["H", 0.6667, 0.6667, 0.2584], ["H", 0.8333, 0.0, 0.2584], ["H", 0.6667, 0.1667, 0.2584], ["H", 0.8333, 0.5, 0.2584], ["H", 0.0, 0.8333, 0.2584], ["H", 0.0, 0.3333, 0.2584], ["O", 0.2033, 0.6791, 0.9099], ["O", 0.1562, 0.3282, 0.9656], ["O", 0.7093, 0.7879, 0.8598], ["O", 0.9989, 0.8494, 0.7392], ["Ta", 0.6701, 0.5556, 0.933], ["O", 0.8062, 0.6482, 0.964], ["Ta", 0.116, 0.3236, 0.6771], ["Ta", 0.5302, 0.7289, 0.7624], ["O", 0.3339, 0.6742, 0.6372], ["O", 0.1662, 0.8348, 0.6372], ["O", 0.7071, 0.2412, 0.7702], ["Nd", 0.4883, 0.3906, 0.6763], ["O", 0.6783, 0.0286, 0.6856], ["O", 0.1579, 0.3376, 0.6373], ["O", 0.7782, 0.3715, 0.858], ["O", 0.4734, 0.6599, 0.6913], ["Ta", 0.3901, 0.9133, 0.8439], ["O", 0.1276, 0.8445, 0.7936], ["O", 0.7975, 0.0978, 0.8174], ["Ta", 0.8808, 0.545, 0.6661], ["O", 0.2617, 0.3742, 0.7989], ["Ta", 0.6764, 0.3993, 0.7724], ["O", 0.2955, 0.9499, 0.749], ["O", 0.3274, 0.6769, 0.9632], ["O", 0.5067, 0.9853, 0.9638], ["O", 0.1076, 0.6064, 0.7703], ["Ta", 0.8369, 0.3441, 0.9395], ["O", 0.5505, 0.0711, 0.8627], ["O", 0.3984, 0.7805, 0.7429], ["O", 0.0861, 0.4782, 0.8298], ["Ta", 0.6628, 0.177, 0.6632], ["O", 0.5135, 0.5035, 0.963], ["O", 0.9212, 0.7385, 0.8548], ["O", 0.4876, 0.3275, 0.7967], ["Ta", 0.3651, 0.337, 0.7674], ["O", 0.8189, 0.3518, 0.6822], ["O", 0.6486, 0.9509, 0.762], ["O", 0.4894, 0.2969, 0.8793], ["O", 0.3187, 0.9931, 0.9185], ["Nd", 0.5206, 0.0322, 0.7288], ["O", 0.9974, 0.6952, 0.6914], ["O", 0.4135, 0.9274, 0.8039], ["O", 0.2927, 0.0336, 0.8488], ["O", 0.9554, 0.1536, 0.6881], ["O", 0.7246, 0.5473, 0.691], ["Ta", 0.8182, 0.1267, 0.78], ["Ta", 0.072, 0.9881, 0.771], ["O", 0.7345, 0.428, 0.9151], ["Ta", 0.632, 0.2528, 0.8818], ["O", 0.6729, 0.3399, 0.6371], ["Ta", 0.3324, 0.6867, 0.6783], ["Ta", 0.1913, 0.0658, 0.9335], ["O", 0.1595, 0.5102, 0.6905], ["O", 0.0421, 0.9097, 0.9104], ["O", 0.5001, 0.8573, 0.916], ["O", 0.9948, 0.3148, 0.7752], ["Ta", 0.6704, 0.9836, 0.9347], ["O", 0.9957, 0.5108, 0.6373], ["Ta", 0.2677, 0.7957, 0.7737], ["Nd", 0.2425, 0.4572, 0.9257], ["O", 0.807, 0.9786, 0.9087], ["Ta", 0.8164, 0.9752, 0.666], ["O", 0.8357, 0.6488, 0.6372], ["Ta", 0.8895, 0.884, 0.8859], ["Nd", 0.2061, 0.9681, 0.675], ["O", 0.6821, 0.721, 0.7399], ["Ta", 0.1505, 0.4768, 0.7935], ["O", 0.9802, 0.0038, 0.6395], ["O", 0.5199, 0.0327, 0.6365], ["O", 0.4937, 0.5048, 0.6366], ["O", 0.3267, 0.1647, 0.64], ["O", 0.7896, 0.7, 0.9082], ["O", 0.6814, 0.3454, 0.9656], ["O", 0.8363, 0.8516, 0.6911], ["O", 0.3, 0.4774, 0.872], ["O", 0.9802, 0.4801, 0.9659], ["O", 0.3307, 0.1634, 0.965], ["Ta", 0.7442, 0.6937, 0.8234], ["O", 0.4349, 0.7701, 0.8572], ["O", 0.5263, 0.3402, 0.7432], ["O", 0.8199, 0.1575, 0.6374], ["O", 0.9776, 0.3907, 0.9109], ["O", 0.6766, 0.8574, 0.964], ["O", 0.3482, 0.6636, 0.791], ["O", 0.1811, 0.7758, 0.8457], ["O", 0.1831, 0.8342, 0.9643], ["Ta", 0.0953, 0.9024, 0.8332], ["O", 0.1619, 0.0841, 0.8082], ["O", 0.6872, 0.1657, 0.917], ["O", 0.5154, 0.1708, 0.6876], ["O", 0.0356, 0.0151, 0.9632], ["O", 0.9111, 0.8509, 0.8063], ["O", 0.3472, 0.8615, 0.6901], ["O", 0.8056, 0.5484, 0.7475], ["O", 0.9322, 0.0406, 0.7674], ["O", 0.6226, 0.7249, 0.7984], ["O", 0.8188, 0.171, 0.9633], ["Nd", 0.307, 0.2712, 0.8467], ["O", 0.2171, 0.2185, 0.9114], ["O", 0.4149, 0.5189, 0.752], ["Ta", 0.8279, 0.7025, 0.7202], ["Ta", 0.4902, 0.6318, 0.8699], ["O", 0.7524, 0.5363, 0.8056], ["O", 0.6804, 0.8503, 0.6375], ["O", 0.5204, 0.5849, 0.9095], ["O", 0.2149, 0.1637, 0.7515], ["Nd", 0.0106, 0.5586, 0.8699], ["Ta", 0.3161, 0.8281, 0.9349], ["O", 0.2511, 0.293, 0.6939], ["O", 0.5409, 0.5339, 0.8429], ["O", 0.0295, 0.0148, 0.8585]]}, "structure_after_r2scan": {"lattice_angstrom": [[9.228, 5.328, 0.0], [-9.228, 5.328, 0.0], [0.0, 0.0, 45.565]], "sites_fractional": [["Si", 0.9994, 0.5016, 0.601], ["Si", 0.1662, 0.8336, 0.6017], ["Si", 0.9959, 0.9997, 0.6024], ["Si", 0.1653, 0.3332, 0.6008], ["Si", 0.3321, 0.6668, 0.6011], ["Si", 0.3334, 0.1672, 0.6032], ["Si", 0.4984, 0.5005, 0.6012], ["Si", 0.6663, 0.8338, 0.6013], ["Si", 0.5, 0.0041, 0.6011], ["Si", 0.6654, 0.3349, 0.6006], ["Si", 0.8322, 0.6641, 0.6014], ["Si", 0.83, 0.1649, 0.6009], ["C", 0.1662, 0.667, 0.5876], ["C", 0.3323, 0.001, 0.5879], ["C", 0.1652, 0.1656, 0.5889], ["C", 0.3312, 0.5001, 0.5875], ["C", 0.4994, 0.8346, 0.5885], ["C", 0.4983, 0.3331, 0.5878], ["C", 0.6667, 0.6675, 0.588], ["C", 0.8321, 0.0002, 0.5874], ["C", 0.6667, 0.1687, 0.587], ["C", 0.8326, 0.4995, 0.587], ["C", 0.9984, 0.834, 0.5886], ["C", 0.9983, 0.3331, 0.5882], ["Si", 0.1666, 0.6667, 0.5463], ["Si", 0.3332, 0.0004, 0.5465], ["Si", 0.1665, 0.166, 0.5468], ["Si", 0.3327, 0.4999, 0.5462], ["Si", 0.4998, 0.8336, 0.5465], ["Si", 0.4994, 0.3327, 0.5464], ["Si", 0.667, 0.6669, 0.5464], ["Si", 0.8333, 0.9999, 0.5461], ["Si", 0.6667, 0.1671, 0.5459], ["Si", 0.8331, 0.4998, 0.546], ["Si", 0.9995, 0.8337, 0.5467], ["Si", 0.9995, 0.3332, 0.5463], ["C", 0.1667, 0.5, 0.5325], ["C", 0.3333, 0.8333, 0.5325], ["C", 0.1667, 1.0, 0.5325], ["C", 0.3333, 0.3333, 0.5325], ["C", 0.5, 0.6667, 0.5325], ["C", 0.5, 0.1667, 0.5325], ["C", 0.6667, 0.5, 0.5325], ["C", 0.8333, 0.8333, 0.5325], ["C", 0.6667, 1.0, 0.5325], ["C", 0.8333, 0.3333, 0.5325], ["C", 0.0, 0.6667, 0.5325], ["C", 0.0, 0.1667, 0.5325], ["Si", 0.1667, 0.5, 0.4909], ["Si", 0.3333, 0.8333, 0.4909], ["Si", 0.1667, 1.0, 0.4909], ["Si", 0.3333, 0.3333, 0.4909], ["Si", 0.5, 0.6667, 0.4909], ["Si", 0.5, 0.1667, 0.4909], ["Si", 0.6667, 0.5, 0.4909], ["Si", 0.8333, 0.8333, 0.4909], ["Si", 0.6667, 1.0, 0.4909], ["Si", 0.8333, 0.3333, 0.4909], ["Si", 0.0, 0.6667, 0.4909], ["Si", 0.0, 0.1667, 0.4909], ["C", 0.1667, 0.6667, 0.4771], ["C", 0.3333, 0.0, 0.4771], ["C", 0.1667, 0.1667, 0.4771], ["C", 0.3333, 0.5, 0.4771], ["C", 0.5, 0.8333, 0.4771], ["C", 0.5, 0.3333, 0.4771], ["C", 0.6667, 0.6667, 0.4771], ["C", 0.8333, 0.0, 0.4771], ["C", 0.6667, 0.1667, 0.4771], ["C", 0.8333, 0.5, 0.4771], ["C", 0.0, 0.8333, 0.4771], ["C", 0.0, 0.3333, 0.4771], ["Si", 0.1667, 0.6667, 0.4356], ["Si", 0.3333, 0.0, 0.4356], ["Si", 0.1667, 0.1667, 0.4356], ["Si", 0.3333, 0.5, 0.4356], ["Si", 0.5, 0.8333, 0.4356], ["Si", 0.5, 0.3333, 0.4356], ["Si", 0.6667, 0.6667, 0.4356], ["Si", 0.8333, 0.0, 0.4356], ["Si", 0.6667, 0.1667, 0.4356], ["Si", 0.8333, 0.5, 0.4356], ["Si", 0.0, 0.8333, 0.4356], ["Si", 0.0, 0.3333, 0.4356], ["C", 1.0, 0.5, 0.422], ["C", 0.1667, 0.8333, 0.422], ["C", 0.0, 0.0, 0.422], ["C", 0.1667, 0.3333, 0.422], ["C", 0.3333, 0.6667, 0.422], ["C", 0.3333, 0.1667, 0.422], ["C", 0.5, 0.5, 0.422], ["C", 0.6667, 0.8333, 0.422], ["C", 0.5, 1.0, 0.422], ["C", 0.6667, 0.3333, 0.422], ["C", 0.8333, 0.6667, 0.422], ["C", 0.8333, 0.1667, 0.422], ["Si", 1.0, 0.5, 0.3804], ["Si", 0.1667, 0.8333, 0.3804], ["Si", 0.0, 0.0, 0.3804], ["Si", 0.1667, 0.3333, 0.3804], ["Si", 0.3333, 0.6667, 0.3804], ["Si", 0.3333, 0.1667, 0.3804], ["Si", 0.5, 0.5, 0.3804], ["Si", 0.6667, 0.8333, 0.3804], ["Si", 0.5, 1.0, 0.3804], ["Si", 0.6667, 0.3333, 0.3804], ["Si", 0.8333, 0.6667, 0.3804], ["Si", 0.8333, 0.1667, 0.3804], ["C", 0.1667, 0.6667, 0.3666], ["C", 0.3333, 0.0, 0.3666], ["C", 0.1667, 0.1667, 0.3666], ["C", 0.3333, 0.5, 0.3666], ["C", 0.5, 0.8333, 0.3666], ["C", 0.5, 0.3333, 0.3666], ["C", 0.6667, 0.6667, 0.3666], ["C", 0.8333, 0.0, 0.3666], ["C", 0.6667, 0.1667, 0.3666], ["C", 0.8333, 0.5, 0.3666], ["C", 0.0, 0.8333, 0.3666], ["C", 0.0, 0.3333, 0.3666], ["H", 0.1667, 0.6667, 0.3431], ["H", 0.3333, 0.0, 0.3431], ["H", 0.1667, 0.1667, 0.3431], ["H", 0.3333, 0.5, 0.3431], ["H", 0.5, 0.8333, 0.3431], ["H", 0.5, 0.3333, 0.3431], ["H", 0.6667, 0.6667, 0.3431], ["H", 0.8333, 0.0, 0.3431], ["H", 0.6667, 0.1667, 0.3431], ["H", 0.8333, 0.5, 0.3431], ["H", 0.0, 0.8333, 0.3431], ["H", 0.0, 0.3333, 0.3431], ["Si", 0.9984, 0.4979, 0.0017], ["Si", 0.1685, 0.8311, 0.0001], ["Si", 0.008, 0.0027, 0.9988], ["Si", 0.1658, 0.3309, 0.0001], ["Si", 0.3331, 0.6649, 0.9993], ["Si", 0.3344, 0.1655, 0.0005], ["Si", 0.5007, 0.4985, 0.9995], ["Si", 0.6683, 0.8346, 0.0005], ["Si", 0.5005, 0.9969, 0.9995], ["Si", 0.6672, 0.3357, 0.9999], ["Si", 0.8312, 0.6649, 0.0003], ["Si", 0.8338, 0.1664, 0.0006], ["C", 0.1667, 0.6644, 0.0137], ["C", 0.3349, 0.9983, 0.0137], ["C", 0.1691, 0.1669, 0.0144], ["C", 0.3346, 0.4996, 0.0129], ["C", 0.5003, 0.8315, 0.0138], ["C", 0.5008, 0.3331, 0.0136], ["C", 0.6663, 0.667, 0.0135], ["C", 0.8377, 0.0011, 0.0128], ["C", 0.6662, 0.1666, 0.013], ["C", 0.8331, 0.5005, 0.0144], ["C", 0.0004, 0.8317, 0.0126], ["C", 0.999, 0.3315, 0.0143], ["Si", 0.1667, 0.6663, 0.0552], ["Si", 0.3338, 0.9996, 0.0551], ["Si", 0.167, 0.1666, 0.0552], ["Si", 0.3339, 0.5, 0.0548], ["Si", 0.4996, 0.8326, 0.0551], ["Si", 0.5, 0.3332, 0.0551], ["Si", 0.6662, 0.6666, 0.0551], ["Si", 0.8347, 0.0006, 0.0549], ["Si", 0.6661, 0.1667, 0.055], ["Si", 0.8331, 0.5001, 0.0555], ["Si", 0.0, 0.833, 0.0548], ["Si", 0.9996, 0.3326, 0.0555], ["C", 0.1667, 0.5, 0.069], ["C", 0.3333, 0.8333, 0.069], ["C", 0.1667, 1.0, 0.069], ["C", 0.3333, 0.3333, 0.069], ["C", 0.5, 0.6667, 0.069], ["C", 0.5, 0.1667, 0.069], ["C", 0.6667, 0.5, 0.069], ["C", 0.8333, 0.8333, 0.069], ["C", 0.6667, 1.0, 0.069], ["C", 0.8333, 0.3333, 0.069], ["C", 0.0, 0.6667, 0.069], ["C", 0.0, 0.1667, 0.069], ["Si", 0.1667, 0.5, 0.1105], ["Si", 0.3333, 0.8333, 0.1105], ["Si", 0.1667, 1.0, 0.1105], ["Si", 0.3333, 0.3333, 0.1105], ["Si", 0.5, 0.6667, 0.1105], ["Si", 0.5, 0.1667, 0.1105], ["Si", 0.6667, 0.5, 0.1105], ["Si", 0.8333, 0.8333, 0.1105], ["Si", 0.6667, 1.0, 0.1105], ["Si", 0.8333, 0.3333, 0.1105], ["Si", 0.0, 0.6667, 0.1105], ["Si", 0.0, 0.1667, 0.1105], ["C", 0.1667, 0.6667, 0.1244], ["C", 0.3333, 0.0, 0.1244], ["C", 0.1667, 0.1667, 0.1244], ["C", 0.3333, 0.5, 0.1244], ["C", 0.5, 0.8333, 0.1244], ["C", 0.5, 0.3333, 0.1244], ["C", 0.6667, 0.6667, 0.1244], ["C", 0.8333, 0.0, 0.1244], ["C", 0.6667, 0.1667, 0.1244], ["C", 0.8333, 0.5, 0.1244], ["C", 0.0, 0.8333, 0.1244], ["C", 0.0, 0.3333, 0.1244], ["Si", 0.1667, 0.6667, 0.1658], ["Si", 0.3333, 0.0, 0.1658], ["Si", 0.1667, 0.1667, 0.1658], ["Si", 0.3333, 0.5, 0.1658], ["Si", 0.5, 0.8333, 0.1658], ["Si", 0.5, 0.3333, 0.1658], ["Si", 0.6667, 0.6667, 0.1658], ["Si", 0.8333, 0.0, 0.1658], ["Si", 0.6667, 0.1667, 0.1658], ["Si", 0.8333, 0.5, 0.1658], ["Si", 0.0, 0.8333, 0.1658], ["Si", 0.0, 0.3333, 0.1658], ["C", 1.0, 0.5, 0.1795], ["C", 0.1667, 0.8333, 0.1795], ["C", 0.0, 0.0, 0.1795], ["C", 0.1667, 0.3333, 0.1795], ["C", 0.3333, 0.6667, 0.1795], ["C", 0.3333, 0.1667, 0.1795], ["C", 0.5, 0.5, 0.1795], ["C", 0.6667, 0.8333, 0.1795], ["C", 0.5, 1.0, 0.1795], ["C", 0.6667, 0.3333, 0.1795], ["C", 0.8333, 0.6667, 0.1795], ["C", 0.8333, 0.1667, 0.1795], ["Si", 1.0, 0.5, 0.221], ["Si", 0.1667, 0.8333, 0.221], ["Si", 0.0, 0.0, 0.221], ["Si", 0.1667, 0.3333, 0.221], ["Si", 0.3333, 0.6667, 0.221], ["Si", 0.3333, 0.1667, 0.221], ["Si", 0.5, 0.5, 0.221], ["Si", 0.6667, 0.8333, 0.221], ["Si", 0.5, 1.0, 0.221], ["Si", 0.6667, 0.3333, 0.221], ["Si", 0.8333, 0.6667, 0.221], ["Si", 0.8333, 0.1667, 0.221], ["C", 0.1667, 0.6667, 0.2349], ["C", 0.3333, 0.0, 0.2349], ["C", 0.1667, 0.1667, 0.2349], ["C", 0.3333, 0.5, 0.2349], ["C", 0.5, 0.8333, 0.2349], ["C", 0.5, 0.3333, 0.2349], ["C", 0.6667, 0.6667, 0.2349], ["C", 0.8333, 0.0, 0.2349], ["C", 0.6667, 0.1667, 0.2349], ["C", 0.8333, 0.5, 0.2349], ["C", 0.0, 0.8333, 0.2349], ["C", 0.0, 0.3333, 0.2349], ["H", 0.1667, 0.6667, 0.2584], ["H", 0.3333, 0.0, 0.2584], ["H", 0.1667, 0.1667, 0.2584], ["H", 0.3333, 0.5, 0.2584], ["H", 0.5, 0.8333, 0.2584], ["H", 0.5, 0.3333, 0.2584], ["H", 0.6667, 0.6667, 0.2584], ["H", 0.8333, 0.0, 0.2584], ["H", 0.6667, 0.1667, 0.2584], ["H", 0.8333, 0.5, 0.2584], ["H", 0.0, 0.8333, 0.2584], ["H", 0.0, 0.3333, 0.2584], ["O", 0.2039, 0.6652, 0.9102], ["O", 0.1558, 0.3282, 0.9652], ["O", 0.707, 0.7675, 0.8599], ["O", 0.9931, 0.8333, 0.7416], ["Ta", 0.6715, 0.5349, 0.9354], ["O", 0.8088, 0.6484, 0.964], ["Ta", 0.1238, 0.31, 0.6772], ["Ta", 0.5303, 0.7126, 0.7629], ["O", 0.3313, 0.6668, 0.6372], ["O", 0.1672, 0.8333, 0.6371], ["O", 0.6972, 0.2194, 0.7677], ["Nd", 0.4924, 0.383, 0.6742], ["O", 0.6797, 0.0216, 0.6856], ["O", 0.1581, 0.3311, 0.6372], ["O", 0.7871, 0.3588, 0.857], ["O", 0.4722, 0.633, 0.6892], ["Ta", 0.3925, 0.8995, 0.8456], ["O", 0.1358, 0.8373, 0.7947], ["O", 0.7781, 0.0792, 0.8184], ["Ta", 0.8803, 0.5411, 0.6657], ["O", 0.2606, 0.3624, 0.7994], ["Ta", 0.6709, 0.3815, 0.7714], ["O", 0.3051, 0.9371, 0.7487], ["O", 0.3266, 0.6695, 0.9631], ["O", 0.505, 0.9811, 0.9633], ["O", 0.11, 0.5957, 0.7713], ["Ta", 0.8482, 0.3401, 0.9388], ["O", 0.5558, 0.0595, 0.8627], ["O", 0.3984, 0.7608, 0.7427], ["O", 0.0904, 0.4767, 0.8315], ["Ta", 0.6653, 0.1712, 0.6635], ["O", 0.5131, 0.4986, 0.9632], ["O", 0.9176, 0.7133, 0.8546], ["O", 0.4793, 0.3072, 0.7964], ["Ta", 0.3581, 0.3212, 0.767], ["O", 0.8173, 0.3458, 0.6817], ["O", 0.646, 0.9354, 0.762], ["O", 0.4985, 0.2864, 0.8788], ["O", 0.3139, 0.9794, 0.9178], ["Nd", 0.5242, 0.008, 0.7278], ["O", 0.9937, 0.6872, 0.6921], ["O", 0.4142, 0.9091, 0.8055], ["O", 0.2978, 0.0247, 0.8477], ["O", 0.9572, 0.1459, 0.688], ["O", 0.7219, 0.5382, 0.6906], ["Ta", 0.8088, 0.1129, 0.7815], ["Ta", 0.063, 0.9739, 0.773], ["O", 0.7566, 0.4251, 0.9134], ["Ta", 0.6417, 0.2433, 0.8813], ["O", 0.6703, 0.3355, 0.6375], ["Ta", 0.3349, 0.6699, 0.6782], ["Ta", 0.1893, 0.0533, 0.9346], ["O", 0.1624, 0.4948, 0.6908], ["O", 0.0341, 0.8925, 0.9125], ["O", 0.4987, 0.8508, 0.9162], ["O", 0.9868, 0.3021, 0.7785], ["Ta", 0.6686, 0.9763, 0.9353], ["O", 0.9952, 0.5079, 0.6371], ["Ta", 0.272, 0.7858, 0.7744], ["Nd", 0.2501, 0.4464, 0.925], ["O", 0.8014, 0.9616, 0.9092], ["Ta", 0.8185, 0.9661, 0.6661], ["O", 0.8353, 0.6463, 0.6371], ["Ta", 0.882, 0.8626, 0.8879], ["Nd", 0.2491, 0.9792, 0.6733], ["O", 0.6765, 0.704, 0.7392], ["Ta", 0.1489, 0.4659, 0.7952], ["O", 0.978, 0.0003, 0.639], ["O", 0.5144, 0.0291, 0.6367], ["O", 0.4937, 0.501, 0.6361], ["O", 0.3357, 0.1675, 0.6393], ["O", 0.7809, 0.675, 0.9082], ["O", 0.6799, 0.3538, 0.9635], ["O", 0.833, 0.8409, 0.6915], ["O", 0.3019, 0.4516, 0.8708], ["O", 0.9796, 0.4796, 0.9657], ["O", 0.3322, 0.1585, 0.9649], ["Ta", 0.7442, 0.6726, 0.8242], ["O", 0.434, 0.7518, 0.8583], ["O", 0.5201, 0.33, 0.7431], ["O", 0.8152, 0.152, 0.6373], ["O", 0.9892, 0.379, 0.9112], ["O", 0.675, 0.8516, 0.9644], ["O", 0.3498, 0.65, 0.7915], ["O", 0.1821, 0.7672, 0.8491], ["O", 0.1818, 0.8313, 0.9641], ["Ta", 0.0955, 0.8886, 0.8347], ["O", 0.1557, 0.0721, 0.8097], ["O", 0.6928, 0.1592, 0.9167], ["O", 0.512, 0.1579, 0.6881], ["O", 0.0342, 0.0115, 0.9635], ["O", 0.9124, 0.833, 0.8069], ["O", 0.3588, 0.8493, 0.6902], ["O", 0.7998, 0.5307, 0.7467], ["O", 0.9252, 0.028, 0.7693], ["O", 0.6265, 0.7074, 0.7982], ["O", 0.8189, 0.1662, 0.9633], ["Nd", 0.3284, 0.2658, 0.8434], ["O", 0.2151, 0.2065, 0.9129], ["O", 0.4066, 0.5032, 0.7517], ["Ta", 0.8286, 0.6907, 0.7202], ["Ta", 0.4892, 0.6118, 0.8702], ["O", 0.7466, 0.5153, 0.8048], ["O", 0.6794, 0.8461, 0.6375], ["O", 0.5146, 0.5652, 0.9098], ["O", 0.206, 0.1463, 0.7521], ["Nd", 0.0115, 0.5493, 0.8714], ["Ta", 0.3139, 0.8168, 0.9352], ["O", 0.2582, 0.2717, 0.6924], ["O", 0.5434, 0.5162, 0.8424], ["O", 0.0207, 0.9881, 0.8597]]}, "definitions": "The barrier for holes is the channel's valence edge less the insulator's, and that for electrons is the insulator's conduction edge less the channel's. By our own rule, the glass's valence edge passes over one filled level for every 20 anions, which in oxides usually puts it 0.2 to 0.7 eV under the highest, and with nitrogen can put it further. Its conduction edge passes over up to as many empty levels that are spread over fewer than ten atoms.", "run_times": ["r²SCAN and HSE06 on the channel's crystal in our DFT code (8 atoms): 8 s on 16 vCPUs (Intel Xeon).", "melt, quench and vibrations of the glass with PET-MAD, 6 runs (99 atoms): 1,035 to 1,217 s each on 4 vCPUs (Intel Xeon).", "r²SCAN relaxation of the glass in our DFT code, 6 runs (99 atoms): 221 to 870 s each on 16 vCPUs (AMD EPYC, Intel Xeon).", "levels of the glass in our DFT code, once with HSE06 and twice with dielectric-dependent PBE0, 6 runs (99 atoms): 238 to 509 s each on 16 vCPUs (AMD EPYC, Intel Xeon).", "melt and quench of the insulator on the channel with PET-MAD, 10 runs (279 atoms): 1,312 to 2,189 s each on 16 vCPUs (AMD EPYC).", "r²SCAN relaxation of the stack in our DFT code, 10 runs (375 atoms): 216 to 638 s each on 16 vCPUs (AMD EPYC, Intel Xeon)."]}